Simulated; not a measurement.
{"formula": "SrC2", "space_group": "I4/mmm", "property": "dielectric response", "method": {"name": "r²SCAN perturbation theory, at 0 K", "program": "dft", "known_error": "In our tests against measurements, in r²SCAN, electronic permittivities of main-group and closed-shell compounds were typically 4% too high (65 crystals), and static ones under 20 were 4% off (85, mostly measured at room temperature)."}, "notes": ["The indices and the reflectance, at normal incidence, hold well below the gap and above the vibrations, and the polarisability is by Clausius and Mossotti's relation. A single permittivity is a mean over directions, and the single index and the reflectance follow from the mean electronic permittivity. The principal indices are listed lowest first, and the birefringence is their spread.", "Tensors have x along a and y in the plane of a and b, and a Born tensor is that of the atom at its site's listed position, with a row for each direction of the field.", "The listed frequencies are harmonic, at Γ and transverse, with each degenerate set given once. Stability away from Γ wasn't calculated.", "The remaining notes are on the crystal's structure and ground state.", "The gap in r²SCAN is typically 20 to 30% too narrow, by our tests."], "values": {"static_permittivity": 8.99, "electronic_permittivity": 3.36, "ionic_permittivity": 5.63, "refractive_index": 1.83, "principal_refractive_indices": [1.771, 1.771, 1.953], "birefringence": 0.182, "reflectance_below_the_gap": 0.087, "electronic_polarisability_Å3_per_formula_unit": 6.02, "static_permittivity_tensor": [[9.73, 0, 0], [0, 9.73, 0], [0, 0, 7.52]], "electronic_permittivity_tensor": [[3.14, 0, 0], [0, 3.14, 0], [0, 0, 3.82]], "born_charges_e": [{"site": "Sr", "mean": 2.29, "tensor": [[2.36, 0, 0], [0, 2.36, 0], [0, 0, 2.16]]}, {"site": "C", "mean": -1.15, "tensor": [[-1.18, 0, 0], [0, -1.18, 0], [0, 0, -1.08]]}], "infrared_active_frequencies_cm-1": [196, 240], "permittivity_that_each_adds": [4.39, 1.23], "other_optical_frequencies_cm-1": [254, 1905], "highest_polar_longitudinal_frequency_cm-1": 346}, "measured": ["The measured highest zone-centre phonon that isn't an LO mode is 1850 cm⁻¹ (quoted by Zaleski-Ejgierd et al., arXiv:cond-mat/0701633, 2007).", "A measured frequency includes anharmonicity, which a harmonic one leaves out, and a mode that the measurement doesn't see can lie higher.", "Measured: highest zone-centre phonon 1850 cm⁻¹ (powder).", "Measured: highest zone-centre phonon 1852 cm⁻¹ (Raman)."], "structure": {"cell": {"a": 4.101, "c": 6.806}, "sites": [["Sr", "2a", 0, 0, 0], ["C", "4e", 0, 0, 0.408]], "relaxed_in": "r²SCAN", "starting_structure": "a calculated one from the Materials Project"}, "ground_state": {"method": "r²SCAN", "program": "dft", "energy_above_hull_meV_per_atom": 11, "magnetic_order": "none"}, "notes_on_the_results": {"notes": ["Of the 5.63 that the ions add to the mean permittivity, 4.39 comes from the vibration at 196 cm⁻¹ (kinetic energy 78% C and 22% Sr) and 1.23 from that at 240 cm⁻¹ (78% C and 22% Sr). The polar vibrations' mean frequency, weighted by what each adds and taken over inverse squares, is 204 cm⁻¹.", "The lowest optical vibration's kinetic energy is 78% C and 22% Sr, and the highest one's 100% C.", "The structure's symmetry forbids piezoelectricity."]}, "run_times": {"this_property": ["r²SCAN DFPT Γ-point phonons, permittivity and Born charges with their ground state (3 atoms, 245 k-points, further k-points of its own for the field's response): 15 s on 4 vCPUs (AMD EPYC)."]}}